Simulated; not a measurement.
{"formula": "SrCa2PdPt6B2", "space_group": "R-3m", "property": "electric field gradients and quadrupole couplings", "method": {"name": "r²SCAN", "program": "our DFT code", "known_error": "These runs use's own PAW data, which differ from the ground state's."}, "notes": ["The gradients are for atoms at rest. Vzz is the tensor's principal value of largest size. A coupling is the size of eQVzz/h, for the isotope's tabulated quadrupole moment Q (Stone, IAEA, INDC(NDS)-0833, 2021).", "Spin–orbit coupling is left out, which can move the gradients at and beside Pt. In our tests it moved some heavy elements' by next to nothing, and Bi's in Bi₂Se₃ by over half.", "We haven't compared a gradient at Pt with measurement, so the known error doesn't cover it."], "caution": "Some of these results are doubtful; see the notes after them.", "values": {"sites": {"Sr": {"Vzz_1e21_V_per_m2": 9.84, "asymmetry": 0.0, "isotope": "87Sr", "quadrupole_coupling_size_MHz": 72.6, "highest_NQR_line_MHz": 12.1}, "Ca": {"Vzz_1e21_V_per_m2": -0.3, "asymmetry": 0.0, "isotope": "43Ca", "quadrupole_coupling_size_MHz": 0.3, "highest_NQR_line_MHz": 0.064}, "Pd": {"Vzz_1e21_V_per_m2": -10.2, "asymmetry": 0.0, "isotope": "105Pd", "quadrupole_coupling_size_MHz": 163, "highest_NQR_line_MHz": 49.0}, "Pt": {"Vzz_1e21_V_per_m2": -21.6, "asymmetry": 0.39, "Vzz_axis": "at 32° to its shortest bond (to B)"}, "B": {"Vzz_1e21_V_per_m2": -0.24, "asymmetry": 0.0, "isotope": "11B", "quadrupole_coupling_size_MHz": 0.234, "highest_NQR_line_MHz": 0.117}}}, "structure": {"cell": {"a": 5.544, "c": 22.733}, "sites": [["Sr", "3a", 0, 0, 0], ["Ca", "6c", 0, 0, 0.1449], ["Pd", "3b", 0, 0, 0.5], ["Pt", "18h", 0.1662, 0.8338, 0.3998], ["B", "6c", 0, 0, 0.3319]], "relaxed_in": "r²SCAN", "starting_structure": "a calculated one from the Open Quantum Materials Database"}, "ground_state": {"method": "r²SCAN", "program": "our DFT code", "energy_above_hull_meV_per_atom": 15, "magnetic_order": "none"}, "notes_on_the_results": {"notes": ["By Löwdin's projections in our DFT code, Pt's d orbitals hold 8.93 electrons, and dxy + dx²−y² − (dxz + dyz)/2 − dz² is +0.18, with z along the axis of Vzz. These counts move charge from anions to cations, so they compare only between sites with like neighbours, and to about 0.03 electron. A positive imbalance makes Vzz more positive, but uneven p orbitals, which aren't counted, often outweigh it.", "The gradient at Pd and Pt is what is left of large parts that cancel. In our repeats of gradients over 0.3 × 10²¹ V/m² that passed our other checks, our DFT code's and VASP's sizes differed by over a quarter at 3 of 36 sites of Pd.", "At Sr, Ca, Pd and B, a coarser mesh of k-points may change the gradient by up to a quarter, or by 0.04 × 10²¹ V/m² where it is small."]}, "run_times": {"this_property": ["Our DFT code, r²SCAN single point with electric field gradients (12 atoms, 1,323 k-points): 2.1 min on 4 vCPUs (Intel Xeon).", "Our DFT code, r²SCAN single point with electric field gradients on a coarser k-mesh as a check (12 atoms, 500 k-points): 11 s on 4 vCPUs (AMD EPYC).", "Our DFT code, r²SCAN single point (12 atoms, 500 k-points): 31 s on 4 vCPUs (AMD EPYC).", "Together these used 11 vCPU-minutes."]}}